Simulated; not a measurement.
{"formula": "Sc2Se", "space_group": "P6_3/mmc", "property": "band gap", "method": {"name": "HSE06, without phonons or spin–orbit coupling", "program": "dft", "known_error": "In our tests HSE06 left no gap in two magnets that are measured to have one of about 1 eV or more."}, "notes": ["The calculation keeps the crystal's symmetry, so it could miss a gap that needs orbitals or charges to order, or atoms to pair.", "The remaining notes are on the crystal's structure and ground state.", "r²SCAN can give a metal moments that are too large, or that the real one lacks, and can choose the wrong order."], "caution": "The crystal's structure or ground state is in some doubt; see the notes after the results.", "values": {"band_gap_eV": 0.0, "sizes_of_the_largest_moments_within_atomic_spheres_μB": {"Sc": 0.33}}, "structure": {"cell": {"a": 3.568, "c": 12.298}, "sites": [["Sc", "4f", "1/3", "2/3", 0.1029], ["Se", "2b", 0, 0, 0.25]], "relaxed_in": "r²SCAN", "starting_structure": "a calculated one from the Alexandria database"}, "ground_state": {"method": "r²SCAN", "program": "dft", "energy_above_hull_meV_per_atom": 68, "band_gap_eV": 0.0, "magnetic_order": "ferromagnetic"}, "notes_on_the_results": {"notes": ["Neither spin has a gap at the Fermi level in HSE06.", "The remaining notes are on the crystal's structure and ground state.", "Another structure of this formula, one built by analogy with a form of Sc₂Te, in space group Pnma, lies 42 meV per atom below the crystal."]}, "run_times": {"this_property": ["HSE06 single point with band energies (6 atoms, 192 k-points, bands at 2 k-points, spin-polarised): 43 s on 16 vCPUs (AMD EPYC)."]}}